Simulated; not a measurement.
{"formula": "Na4TiS4", "space_group": "P-42_1c", "property": "relaxed structure and formation energy", "method": {"name": "r²SCAN", "program": "dft", "known_error": "On compounds other than oxides and halides in our tests, it missed measured formation enthalpies by 0.06 eV per atom and volumes by 1.6% on average. Its competing phases and elements may have used any of our builds. Put on one zero, their energies agreed within 0.13 meV per atom in nine of ten, but about one magnetic run in fifty ended in another state."}, "notes": ["A learned potential took the relaxation's first steps, and DFT finished it. No distortion of lower symmetry was looked for, except any that an order of spins or orbitals brings, so the crystal may be unstable against one.", "The hull is built from a list of measured and predicted phases of these elements, in the same method. Most of those were relaxed by a learned potential and then loosely by DFT, which in a few left the potential's cell as it was.", "In our tests the cohesive energies of 22 transition metals missed by 0.4 eV per atom on average, and a compound carries its elements' errors in proportion.", "The formation energy is relative to bcc Na, ω-Ti (lower in r²SCAN than its usual form) and orthorhombic S₈.", "The gap in r²SCAN is typically 20 to 30% too narrow, by our tests."], "values": {"formation_energy_eV_per_atom": -1.449, "energy_above_hull_meV_per_atom": 15, "cohesive_energy_eV_per_atom": 3.76, "band_gap_eV": 2.59, "gap_is_direct": false, "least_direct_gap_eV": 2.6, "density_g_per_cm3": 2.16, "volume_Å3_per_atom": 22.86, "magnetic_order": "none", "dimensions_of_bonding": 3, "is_polar": false, "nearest_neighbours_Å": {"Ti–S": 2.28, "Na–S": 2.78}, "neighbours": {"Na": "5 S at 2.78 to 3.10 Å", "Ti": "4 S at 2.28 Å [TiS₄ tetrahedron]", "S": "1 Ti at 2.28 Å and 5 Na at 2.78 to 3.10 Å"}, "shortest_distances_of_other_pairs_Å": {"Na–Na": 3.39, "Na–Ti": 3.53}, "lowest_mixture_of_other_formulas": [{"formula": "Na2TiS3", "space_group": "C2/m", "share_of_atoms": 0.667, "formation_energy_eV_per_atom": -1.505, "structure_is_by_analogy": true}, {"formula": "Na2S", "space_group": "Fm-3m", "share_of_atoms": 0.333, "formation_energy_eV_per_atom": -1.274, "structure_is_from": "the Materials Project"}], "energy_above_that_mixture_meV_per_atom": -21}, "structure": {"cell": {"a": 7.743, "c": 6.864}, "sites": [["Na", "8e", 0.0904, 0.3008, 0.4664], ["Ti", "2a", 0, 0, 0], ["S", "8e", 0.0855, 0.7698, 0.8173]], "relaxed_in": "r²SCAN", "before_relaxation": {"source": "a calculated one from the Open Quantum Materials Database", "space_group": "P-42_1c", "cell": {"a": 7.779, "c": 6.887}, "sites": [["Na", "8e", 0.0905, 0.3012, 0.4675], ["Ti", "2a", 0, 0, 0], ["S", "8e", 0.0863, 0.77, 0.8174]]}}, "notes_on_the_results": {"notes": ["Through its 5 S, Na shares edges with 5 Na and 1 Ti, and corners with 10 Na (Na–S–Na 104 to 157°) and 3 Ti. Through its 4 S, Ti shares edges with 4 Na, and corners with 12 Na.", "The crystal lies 15 meV per atom above another structure of this formula, one built by analogy with a form of Na₄TiO₄, in space group P-1. That structure has a formation energy of −1.463 eV per atom and 24.2 Å³ per atom, and is listed with 18 atoms in its primitive cell. On its own mesh of k-points, that structure's gap is 2.8 eV in r²SCAN.", "The relaxed crystal is itself among the listed phases, one from OQMD.", "No moments survive from a start with parallel spins.", "The band gap is indirect, from a point near k = (0.09, 0.06, 0) to Γ. At their nearest, the two edges' k-points lie 0.09 Å⁻¹ apart. The least direct gap lies at a point near k = (0.07, 0.03, 0). Here k is in the reciprocal axes of the conventional cell."]}, "run_times": {"relaxation_and_ground_state": ["The learned potential PET-MAD, first guess at the structure, which DFT may not use (18 atoms): 11 s on 4 vCPUs (AMD EPYC).", "r²SCAN single point, 2 runs (18 atoms): 25 s (96 k-points) and 41 s (36 k-points, spin-polarised) on 4 vCPUs (Intel Xeon).", "r²SCAN relaxation (18 atoms, 36 k-points, 5 steps): 35 s on 4 vCPUs (Intel Xeon).", "r²SCAN single point with band energies, 4 runs (18 atoms, 36 k-points): from 13 s (bands at 10 k-points) to 30 s (bands at 24 k-points) on 4 vCPUs (Intel Xeon), summing to 95 s.", "Together these used 14 vCPU-minutes."]}}